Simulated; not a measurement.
{"formula": "C9H6CrO3", "space_group": "P2_1/m", "property": "point defect", "of": {"defect": "Cr vacancy"}, "method": {"name": "DD-RSH-CAM supercell at one k-point, with the atoms held where r²SCAN+rVV10 left them after a search in PBEsol, and corrected for its size", "program": "VASP 6.6.1, with our DFT code for the band gap and the permittivities, and pydefect 0.10.1 for the correction"}, "notes": ["Charges from +2 to −2 were calculated, in a supercell of 114 atoms whose images lie 9.4 Å apart. There, at one mean-value k-point, away from Γ, VASP relaxed eleven defect structures with PBEsol, and then, with r²SCAN+rVV10, the best at each charge that the defect held. A relaxation stops, often at its first step in the second functional, once it is predicted to gain under 4 meV more in the first or 8 meV in the second, and that gain is counted. One that runs out of steps may have up to 50 meV left. The size correction (after Kumagai and Oba) uses a static permittivity of 3.6 to 3.9 by axis.", "VASP then ran DD-RSH-CAM on three of the defect's structures and on the perfect cell, with the atoms held. Those are the states that were stable in r²SCAN or might become so, and the hybrid hasn't tested any other charge. The valence-band top is the perfect cell's highest level, moved by r²SCAN's step from its k-point to the true top, and the gap of 5.9 eV is DD-RSH-CAM's by our DFT code. DD-RSH-CAM's share of exact exchange falls from 100% at short range to 34% at long range, which is the inverse of the crystal's electronic permittivity, and is half way between at 0.4 Å. Where a band edge is made of d levels whose shell isn't full, DD-RSH-CAM's gap can be far too wide: by 1 to 3 eV in the monoxides from MnO to NiO (Liu et al., 2020, J. Phys.: Condens. Matter 32, 015502). In our tests it is 0.7 eV too wide in TiO₂, whose shell is empty, and in LiCoO₂, whose cobalt has no moment, it is 6.5 eV where HSE06 gives 4.2.", "Only the nearest neighbours are listed, so longer bonds may be left out.", "The remaining notes are on the crystal's structure and ground state.", "In a crystal of molecules, the gap in r²SCAN+rVV10 was typically 35 to 45% narrower than by G₀W₀ in our tests."], "caution": "Some of these results are doubtful; see the notes after them.", "structure": {"cell": {"a": 5.878, "b": 10.782, "c": 6.422, "beta": 99.8}, "sites": [["Cr", "2e", 0.1669, 0.25, 0.4828], ["H", "4f", 0.1074, 0.0187, 0.7316], ["H", "4f", 0.2559, 0.6345, 0.3968], ["H", "4f", 0.4698, 0.1351, 0.8642], ["C", "2e", 0.944, 0.25, 0.2491], ["C", "4f", 0.099, 0.6843, 0.3358], ["C", "4f", 0.1053, 0.1192, 0.7369], ["C", "4f", 0.3115, 0.1851, 0.8108], ["C", "4f", 0.3252, 0.1347, 0.3592], ["O", "2e", 0.7957, 0.25, 0.1048], ["O", "4f", 0.4275, 0.0631, 0.2759]], "relaxed_in": "r²SCAN+rVV10", "starting_structure": "a measured one from the Crystallography Open Database"}, "values": {"host_band_gap_eV": 5.91, "stable_charges": [0, -1, -2], "transition_levels": [{"charges": "0/-1", "above_valence_band_eV": 1.94, "below_conduction_band_eV": 3.98}, {"charges": "-1/-2", "above_valence_band_eV": 4.64, "below_conduction_band_eV": 1.28}]}, "ground_state": {"method": "r²SCAN+rVV10", "program": "our DFT code", "energy_above_hull_meV_per_atom": 354, "magnetic_order": "none"}, "notes_on_the_results": {"notes": ["As the Fermi level rises through the gap, the defect's charge goes from 0 to −1, then −2. (0/−1) lies 1.94 eV above the valence-band top and 3.98 eV below the conduction-band bottom. (−1/−2) lies 4.64 eV above the valence-band top and 1.28 eV below the conduction-band bottom. No positive state was found to be stable in the gap.", "Counting from the valence-band top, the study from r²SCAN+rVV10's energies, in HSE06's gap of 4.2 eV, has (0/−1) at 1.56 eV; (−1/−2) at 3.49 eV. That puts (0/−1) 2.62 eV and (−1/−2) 0.68 eV below HSE06's conduction-band bottom.", "At a charge of 0, its 3 nearest C (at first 1.82 Å away) move about 0.15 Å inwards, and 3 atoms have between them formed 2 C–C bonds of 1.43 to 1.46 Å. At a charge of −1, with one unpaired electron and 95% of the atoms' spin on three O, one C atom nearby moves 1.1 Å, and then has 1 O at 1.24 Å and 2 C at 1.47 Å, while 2 other C atoms move 0.7 to 0.9 Å, and 3 atoms have between them formed 3 C–C bonds of 1.47 Å. At a charge of −2, one C atom nearby moves 1.3 Å, and then has 1 O at 1.28 Å and 2 C at 1.43 Å, while one other C atom moves 1.2 Å, and 3 atoms have between them formed 3 C–C bonds of 1.43 Å.", "At a charge of −2, DD-RSH-CAM leaves a force of 2.9 eV/Å, net of any in the perfect cell, on an atom, so that state might gain up to some tenths of an eV by relaxing."], "on_the_method": {"known_error": "This sort of defect wasn't checked systematically, but donors' levels deeper than 0.1 eV were 0.4 eV from measured ones on average, and anion vacancies' 0.2 eV."}}, "run_times": {"this_property": ["Our DFT code, r²SCAN DFPT permittivity and Born charges with their ground state (38 atoms, 36 k-points, further k-points of its own for the field's response): 25 s on 16 vCPUs (Intel Xeon).", "Our DFT code, RPA@r²SCAN dielectric matrix at one q-point with its ground state (38 atoms, 2 k-points, 1,673 empty bands, 150 eV screening cutoff): 77 s on 16 vCPUs (Intel Xeon).", "Our DFT code, DD-RSH-CAM single point (38 atoms, 20 k-points): 2.4 min on 16 vCPUs (Intel Xeon).", "Our DFT code, DD-RSH-CAM's screened stand-in single point with band energies (38 atoms, 20 k-points, bands at 2 k-points): 3.7 min on 16 vCPUs (Intel Xeon).", "Our DFT code, r²SCAN single point, 2 runs (38 atoms): 7 s (36 k-points) and 11 s (108 k-points) on 16 vCPUs (AMD EPYC).", "Our DFT code, r²SCAN single point with band energies, 3 runs (38 atoms): from 8 s (36 k-points, bands at 38 k-points) to 16 s (36 k-points, bands at 87 k-points) on 16 vCPUs, summing to 35 s.", "Our DFT code, HSE06 single point with band energies (38 atoms, 20 k-points, bands at 2 k-points): 2.6 min on 16 vCPUs (Intel Xeon).", "Our DFT code, r²SCAN DFPT Γ-point phonons, permittivity and Born charges with their ground state (38 atoms, 36 k-points, further k-points of its own for the field's response): 2.1 min on 16 vCPUs (Intel Xeon).", "pydefect, finite-size charge corrections, 18 runs: 2 to 4 s each on 4 vCPUs, summing to 46 s.", "Its runs, timed or not, include those on the perfect crystal, and the semilocal search for the defect's structures."]}}